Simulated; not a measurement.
{"formula": "Ca2AuSb", "space_group": "Fm-3m", "property": "doping limits", "method": {"name": "r²SCAN+rVV10 supercells of the charged native defects, at one k-point, corrected for their size, and set against HSE06's band edges", "program": "VASP 6.6.1, with our DFT code for the band edges and the permittivity, and pydefect 0.10.1 for the correction", "known_error": "Where two crystals' limits differed by 0.75 eV or more, the one with the lower value had reached the higher measured carrier density in 26 of 26 p-type pairs, mostly against three oxides, and 36 of 47 n-type ones, and in wide gaps the limits can be too hopeful by 0.7 eV or more."}, "notes": ["A limit is the Fermi level at which the first of these native defects costs nothing, and says nothing of whether a dopant dissolves or is shallow.", "The remaining notes are on the crystal's structure and ground state.", "The ground state's two gaps alone don't show whether spin–orbit coupling has inverted the bands.", "Without spin–orbit coupling, a narrow gap in r²SCAN+rVV10 of a compound of Sb, Te, Hg or Tl can be too wide as well as too narrow.", "With spin–orbit coupling a gap in r²SCAN+rVV10 is usually too narrow, unless the bands are inverted, so it needn't be nearer the real one than the gap without."], "values": {"host_band_gap_eV": 0.36, "p_type_limit_above_valence_band_eV": -0.5, "n_type_limit_below_conduction_band_eV": 0.01, "growth_for_these_limits": "the best for each doping"}, "structure": {"cell": {"a": 7.446}, "sites": [["Ca", "8c", 0.25, 0.25, 0.25], ["Au", "4a", 0, 0, 0], ["Sb", "4b", 0.5, 0.5, 0.5]], "relaxed_in": "r²SCAN+rVV10", "starting_structure": "a calculated one from the Open Quantum Materials Database"}, "ground_state": {"method": "r²SCAN+rVV10", "program": "our DFT code", "energy_above_hull_meV_per_atom": 43, "magnetic_order": "none"}, "notes_on_the_results": {"notes": ["The limits are from vacancies of Ca, Au and Sb; interstitial Ca, Au and Sb; the antisites Ca on Au, Ca on Sb, Au on Ca, Au on Sb, Sb on Ca and Sb on Au. Net charges are in brackets, with any spin. The elements' usual charges are no guide here, so each is taken with its electrons paired at growing charges of both signs, up to one that is too great for it, and beyond 4 only as far as its ions' full charges lead. One that involves only Ca keeps its usual charge, though. Unpaired electrons are tried where one of those states has a level for them. A listed state needn't be the defect's stable one anywhere in the gap, and at a high charge may include carriers that the host traps beside it. A defect that rebuilds its bonds in a way that wasn't calculated may cost less, which would make a limit too hopeful. The supercell has 48 atoms, and its images lie 10.5 Å apart. There, at one mean-value k-point, away from Γ, VASP relaxed 115 defect structures with PBEsol, and then, with r²SCAN+rVV10, each defect's best at each charge that it held. A relaxation stops, often at its first step in the second functional, once it is predicted to gain under 4 meV more in the first or 8 meV in the second, and that gain is counted. One that runs out of steps may have up to 50 meV left. The size correction (after Kumagai and Oba) uses a static permittivity of 47. Across a direct gap of only 0.50 eV that permittivity may be too large, and so the correction too small.", "Aligned by the mean electrostatic potential, HSE06's valence-band top lies 0.06 eV above r²SCAN+rVV10's, and its conduction-band bottom 0.04 eV below r²SCAN+rVV10's, whose gap is 0.46 eV with the supercell's settings. These values leave out spin–orbit coupling, which narrows the ground state's gap by 0.38 eV. The chemical potentials are bounded by the crystal's competing phases, calculated in our DFT code with r²SCAN+rVV10 at 0 K. Any lower form of its own formula is ignored. These energies put the crystal 43 meV per atom above its competing phases of other formulas, so it is taken as level with them, which narrows the chemical potentials' range or fixes them.", "p-type limit: −0.50 eV, counted from the valence-band top into the gap, and so inside the band. Only with the Fermi level there would Au on Sb (2+) cost nothing. This is with chemical potentials, counted from the elements at 0 K, of −1.49 eV for Ca, −0.34 eV for Au and −0.90 eV for Sb, in equilibrium with solid CaAu₂ from the Materials Project, solid Ca₅AuSb₃ from our own calculations and solid CaAuSb from OQMD. The limit depends on how stable solid CaAuSb really is, for which only a predicted structure was used.", "In that growth, with the Fermi level at the valence-band top, the formation energies, in the order in which the donors would pin it, are 1.01 eV for Au on Sb (2+), 0.52 eV for the Au vacancy (+), 2.46 eV for Ca on Au (3+), 2.57 eV for the Sb vacancy (3+), 0.88 eV for Au on Sb (+, spin 1/2), 2.10 eV for the Sb vacancy (2+, spin 1/2), 3.45 eV for Ca on Sb (3+), 2.41 eV for Sb on Au (2+), 2.41 eV for Ca on Au (2+, spin 1/2), 4.74 eV for interstitial Sb (3+), 3.30 eV for Ca on Sb (2+, spin 1/2), 1.67 eV for interstitial Au (+), 1.74 eV for the Sb vacancy (+), 1.89 eV for Sb on Au (+, spin 1/2), 4.12 eV for interstitial Sb (2+, spin 1/2), 4.68 eV for interstitial Ca (2+), 2.56 eV for Ca on Au (+), 2.99 eV for Sb on Ca (+), 3.26 eV for Ca on Sb (+), 3.35 eV for interstitial Sb (+) and 4.68 eV for interstitial Ca (+, spin 1/2). Where a defect costs more at a greater charge, by these energies it never takes that charge with the Fermi level in the gap. Au on Sb (2+) has 6 Au at 3.15 to 3.70 Å and 8 Ca at 3.19 to 3.25 Å, where Sb had 8 Ca at 3.22 Å and 6 Au at 3.72 Å.", "n-type limit: 0.01 eV, counted from the conduction-band bottom into the gap. With the Fermi level there, the Ca vacancy (2−) and Au on Sb (3−, spin 1/2) cost nothing. By HSE06's edges that is too near the edge to tell whether n-type doping is hindered. This is with chemical potentials, counted from the elements at 0 K, of −1.46 eV for Ca, −0.35 eV for Au and −0.94 eV for Sb, in equilibrium with solid CaAu₂ from the Materials Project and solid Ca₅AuSb₃ from our own calculations. The limit depends on how stable solid Ca₅AuSb₃ really is, for which only a predicted structure was used.", "In that growth, with the Fermi level at the conduction-band bottom, the formation energies, in the order in which the acceptors would pin it, are −0.02 eV for the Ca vacancy (2−), −0.04 eV for Au on Sb (3−, spin 1/2), 0.04 eV for Au on Sb (4−), 0.13 eV for Au on Sb (2−), 0.24 eV for Au on Ca (3−), 1.31 eV for Sb on Ca (5−), 1.35 eV for Sb on Ca (4−, spin 1/2), 0.69 eV for Sb on Au (2−), 0.39 eV for Au on Sb (−, spin 3/2), 1.40 eV for Sb on Ca (3−), 2.05 eV for the Sb vacancy (4−, spin 1/2), 1.81 eV for the Sb vacancy (3−, spin 1), 0.82 eV for Au on Ca (−), 1.69 eV for the Sb vacancy (2−, spin 1/2), 1.79 eV for Sb on Ca (2−, spin 1/2), 1.05 eV for Sb on Au (−, spin 1/2), 1.67 eV for the Sb vacancy (−), 2.10 eV for interstitial Au (−), 2.17 eV for Sb on Ca (−), 2.85 eV for interstitial Sb (−) and 3.17 eV for Ca on Sb (−). Where a defect costs more at a greater charge, by these energies it never takes that charge with the Fermi level in the gap. Around the Ca vacancy (2−), its 4 nearest Au (at first 3.22 Å away) move about 0.25 Å outwards, its 4 nearest Sb (at first 3.22 Å away) move about 0.05 Å outwards, and its 6 nearest Ca (at first 3.72 Å away) move about 0.2 Å inwards.", "The Au vacancy (3+), the Au vacancy (2+), interstitial Au (3+), interstitial Au (2+), Ca on Sb (5+), Ca on Sb (4+), Au on Ca (+), Au on Sb (4+), Au on Sb (3+), Sb on Ca (3+), Sb on Ca (2+), Sb on Au (4+) and Sb on Au (3+) are left out, since each doesn't hold that charge here, and takes electrons from the valence band or from distant atoms. The Au vacancy (−), interstitial Au (3−), interstitial Au (2−), interstitial Sb (3−), interstitial Sb (2−), Ca on Au (−), Ca on Sb (3−), Ca on Sb (2−), Sb on Au (4−) and Sb on Au (3−) are left out, since each doesn't hold that charge here, and gives electrons to the conduction band or to distant atoms. A hole or an electron in a wide orbital that is made of a band's own states is taken to move with that band's edge from r²SCAN to HSE06. The formation energies above include that change, which is −0.12 eV for the Sb vacancy (3+), −0.06 eV for the Sb vacancy (2+, spin 1/2), −0.04 eV for interstitial Ca (+, spin 1/2), −0.12 eV for interstitial Sb (3+), −0.06 eV for interstitial Sb (2+, spin 1/2), −0.09 eV for Ca on Au (+), −0.04 eV for Ca on Au (2+, spin 1/2), −0.09 eV for Ca on Sb (+), −0.04 eV for Ca on Sb (2+, spin 1/2), −0.12 eV for Au on Sb (2+), −0.12 eV for Sb on Ca (+), −0.24 eV for Sb on Au (2+), −0.18 eV for Sb on Au (+, spin 1/2), −0.09 eV for the Sb vacancy (−), −0.17 eV for the Sb vacancy (3−, spin 1), −0.13 eV for the Sb vacancy (2−, spin 1/2), −0.22 eV for the Sb vacancy (4−, spin 1/2), −0.09 eV for interstitial Au (−), −0.17 eV for Ca on Sb (−), −0.09 eV for Au on Sb (2−), −0.17 eV for Au on Sb (4−), −0.04 eV for Au on Sb (−, spin 3/2) and −0.17 eV for Au on Sb (3−, spin 1/2).", "The remaining notes are on the crystal's structure and ground state.", "Another structure of this formula, one from our own calculations in space group P2_1/m, lies 42 meV per atom below the crystal."]}, "run_times": {"this_property": ["Our DFT code, r²SCAN single point, 2 runs (4 atoms): 5 s (5×5×5 k-mesh) and 6 s (7×7×7 k-mesh) on 4 vCPUs (AMD EPYC).", "Our DFT code, r²SCAN single point with band energies, 4 runs (4 atoms, 6×6×6 k-mesh): from 6 s (bands at 18 k-points) to 7 s (bands at 21 k-points) on 4 vCPUs (AMD EPYC), summing to 26 s.", "Our DFT code, HSE06 single point with band energies (4 atoms, 5×5×5 k-mesh, bands at 3 k-points): 13 s on 16 vCPUs (AMD EPYC).", "Our DFT code, r²SCAN single point with band energies (4 atoms, 6×6×6 k-mesh, bands at 4 k-points): 6 s on 4 vCPUs (Intel Xeon).", "Our DFT code, r²SCAN DFPT Γ-point phonons, permittivity and Born charges with their ground state (4 atoms, 7×7×7 k-mesh, 11×11×11 k-mesh for the density and further k-points of its own for the field's response): 2.2 min on 4 vCPUs (Intel Xeon).", "pydefect, finite-size charge corrections, 164 runs: 2 to 3 s each on 4 vCPUs, summing to 5.7 min.", "Its runs, timed or not, include those on the perfect crystal, and any on an element, but not those behind its hull of competing phases."]}}